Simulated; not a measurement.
{"formula": "Cs2K2CdSb2", "space_group": "R-3m", "property": "Bader charges", "method": {"name": "r²SCAN+rVV10, with Bader's analysis of the density", "program": "our DFT code", "known_error": "In our tests on over 100 crystals, our DFT code's and VASP's mean charges of an element differed by 0.01 e in the median, and by about 0.3 e at most, in perchlorates, where our DFT code's match a calculation with all the electrons."}, "notes": ["A Bader charge is not an oxidation state: in a salt it's usually smaller, and in an alloy it also counts how the atoms share the space.", "Our own script averages the atoms' charges, and gives any maximum of the density on a bond between two like atoms of a non-metal or metalloid to those atoms.", "The values leave out spin–orbit coupling.", "The remaining notes are on the crystal's structure and ground state.", "Without spin–orbit coupling, a narrow gap in r²SCAN+rVV10 of a compound of Sb, Te, Hg or Tl can be too wide as well as too narrow."], "structure": {"cell": {"a": 6.138, "c": 31.842}, "sites": [["Cs", "6c", 0, 0, 0.2046], ["K", "6c", 0, 0, 0.3827], ["Cd", "3a", 0, 0, 0], ["Sb", "6c", 0, 0, 0.0831]], "relaxed_in": "r²SCAN+rVV10", "starting_structure": "a calculated one from the Open Quantum Materials Database"}, "values": {"mean_charges_e": {"Cs": 0.69, "K": 0.77, "Cd": -0.19, "Sb": -1.36}, "mean_basin_volumes_Å3": {"Cs": 44.9, "K": 28.5, "Cd": 46.7, "Sb": 66.7}}, "ground_state": {"method": "r²SCAN+rVV10", "program": "our DFT code", "energy_above_hull_meV_per_atom": 32, "magnetic_order": "none"}, "notes_on_the_results": {"notes": ["The basins leave out 6% of the cell, where the density is under 0.001 electrons per bohr³."]}, "run_times": {"this_property": ["Our DFT code, r²SCAN+rVV10 single point with Bader charges (7 atoms, 108 k-points): 35 s on 4 vCPUs (Intel Xeon)."]}}